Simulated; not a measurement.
{"formula": "LiNiPO4", "space_group": "Cmcm", "property": "Bader charges", "method": {"name": "r²SCAN+U (U = 2.4 eV on Ni), with Bader's analysis of the density", "program": "our DFT code", "known_error": "In our tests on over 100 crystals, our DFT code's and VASP's mean charges of an element differed by 0.01 e in the median, and by about 0.3 e at most, in perchlorates, where our DFT code's match a calculation with all the electrons."}, "notes": ["A Bader charge is not an oxidation state: in a salt it's usually smaller, and in an alloy it also counts how the atoms share the space.", "Our own script averages the atoms' charges, and gives any maximum of the density on a bond between two like atoms of a non-metal or metalloid to those atoms.", "The remaining notes are on the crystal's structure and ground state.", "The measured crystal that matches it was made under high pressure, and may be only metastable at normal pressure.", "In our tests on oxides of divalent Mn or Ni, the gap in r²SCAN with a U was mostly too narrow, by up to 1.8 eV.", "r²SCAN+U can choose the wrong magnetic order, or give one to a crystal that really has none."], "structure": {"cell": {"a": 5.376, "b": 8.143, "c": 6.11}, "sites": [["Li", "4c", 0, 0.3295, 0.25], ["Ni", "4a", 0, 0, 0], ["P", "4c", 0, 0.6491, 0.25], ["O", "8f", 0, 0.2462, 0.5443], ["O", "8g", 0.2308, 0.531, 0.25]], "relaxed_in": "r²SCAN+U (U = 2.4 eV on Ni)", "starting_structure": "a measured one from the Crystallography Open Database"}, "values": {"mean_charges_e": {"Li": 0.91, "Ni": 1.42, "P": 3.87, "O": -1.55}, "mean_basin_volumes_Å3": {"Li": 3.1, "Ni": 8.8, "P": 2.8, "O": 13.1}}, "ground_state": {"method": "r²SCAN+U", "program": "our DFT code", "energy_above_hull_meV_per_atom": 0, "magnetic_order": "antiferromagnetic"}, "run_times": {"this_property": ["Our DFT code, r²SCAN+U single point with Bader charges (28 atoms, 144 k-points, spin-polarised): 26 s on 16 vCPUs (AMD EPYC)."]}}